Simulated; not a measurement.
{"formula": "Nb2Cr3Mn", "space_group": "R-3m", "property": "optical response and colour of a metal", "method": {"name": "r²SCAN", "program": "dft", "known_error": "In our tests on 21 metals, its reflectance near 633 nm missed the measured one by 4 percentage points in the median, but by 19 to 28 in copper, TiN and AuAl₂, and in an earlier test by 38 in VN."}, "notes": ["The spectrum is that of independent particles, without local fields or spin–orbit coupling. The free electrons' damping isn't calculated, but taken as 0.1 eV. The transitions between bands are smeared by 0.1 eV, and their lifetimes, which would smooth peaks and dips, are left out.", "A reflectance is a flat surface's at normal incidence, and the colour is that of its mirror reflection in daylight. They and ε are means over polarisations. The film is free-standing and has that mean ε, and the sunlight is AM1.5G. The sphere is far smaller than the wavelength, and a value for a range is a mean over photon energy.", "These are the figures of the magnetic order that is given, and can change much with that order. The plasma energy and colour can be far off if the moments are false. Its magnetic order, with its orbitals, has less symmetry than the structure, and so adds to any difference between polarisations. Domains, or warmth, would average that part out.", "The lowest plasmon is taken as the first energy at which ε₁ rises through zero with an ε₂ under 2, or under 5 if that zero is sharp. The strongest peak of energy loss can lie far higher. Over 8 eV ε₁ often grazes zero, so the plasmon can be many eV wide, and another zero could have counted. Its energy hasn't been tested against measurement.", "The remaining notes are on the crystal's structure and ground state.", "r²SCAN puts the magnetic metals Cr, Fe and Co too low in energy beside many of their compounds, so one that has been made can seem unstable, most of all where that element is among its competing phases.", "r²SCAN can give a metal moments that are too large, or that the real one lacks, and can choose the wrong order."], "caution": "The crystal's structure or ground state is in some doubt; see the notes after the results.", "structure": {"cell": {"a": 4.854, "c": 12.411}, "sites": [["Nb", "6c", 0, 0, 0.3765], ["Cr", "9d", 0.5, 0, 0.5], ["Mn", "3a", 0, 0, 0]], "relaxed_in": "r²SCAN", "starting_structure": "a calculated one from the Alexandria database"}, "values": {"unscreened_plasma_energy_of_free_electrons_eV": 3.59, "polarisation_of_plasmon_and_onset": "across c", "lowest_plasmon_eV": 10.21, "interband_onset_eV": null, "reflectance_percent": {"450 nm": 61, "550 nm": 60, "633 nm": 61, "650 nm": 62}, "permittivity_at_633_nm": {"ε1": 5.4, "ε2": 37}, "interband_ε2": {"0.5 eV": 61, "0.75 eV": 52, "1 eV": 42, "1.25 eV": 36, "1.5 eV": 37, "2 eV": 37, "3 eV": 23, "5 eV": 12}, "colour_CIELAB": {"L*": 82, "a*": 0, "b*": 0, "C*": 1}, "sunlight_absorbed_by_an_opaque_piece_percent": 39, "daylight_through_a_10_nm_film_percent": 12, "width_of_hyperbolic_range_eV": null, "absorption_of_a_small_sphere_in_water_um2_per_um3": {"400 to 700 nm": 8.8, "700 to 1350 nm": 3.1}, "mean_interband_ε2_from_800_to_2500_nm": 44}, "ground_state": {"method": "r²SCAN", "program": "dft", "energy_above_hull_meV_per_atom": 133, "magnetic_order": "ferrimagnetic", "kind_of_order_is_decided_in_this_method": false}, "notes_on_the_results": {"notes": ["The free electrons' plasma energy is 3.59 eV (3.7 across c and 3.3 along c). The plasmon is given for light polarised across c, where the crystal conducts best. That polarisation's ε₁ first rises through zero at 0.59 eV, but with an ε₂ of 66 that is too damped to count as a plasmon. The lowest zero that is sharp, or has little loss, is the plasmon at 10.21 eV.", "For light polarised across c, the ε₂ of the transitions between bands is already over 1 at 0.3 eV, the lowest energy that is looked at, so no onset is given. A clear window, in which it stays under 1 just above the plasmon, is looked for only where the plasmon lies under 5 eV.", "The absorption of a small sphere of it in water has no strong, clear peak between 0.5 and 5 eV, but rises to 34 μm² per μm³ by 5 eV. The sphere's plasmon needs ε₁ near −3.5 and a small ε₂.", "From 2.31 eV to 2.61 eV, ε₁ is negative for one polarisation and positive for another, and that is the widest of several such stretches. But to count as hyperbolic it has to be larger in size than ε₂ in both, and no such range is 0.05 eV wide. Within that stretch it comes nearest at 2.47 eV, where ε is 0.60 + 31i across c and −1.2 + 31i along c.", "The order of its spins splits polarisations that the structure makes alike, so its contrast between polarisations and any hyperbolic range may owe something to that order, and aren't given as values.", "The remaining notes are on the crystal's structure and ground state.", "The magnetic order is undecided, since the lowest states are too close to rank with confidence.", "In its magnetic order, a distortion strains the crystal by up to 2.9%, which is averaged out in the structure that is given."]}, "run_times": {"this_property": ["r²SCAN single point with independent-particle optics (6 atoms, 10×10×10 k-mesh, 101 bands, k·p interpolation between the k-points, spin-polarised): 1.7 min on 16 vCPUs (AMD EPYC)."]}}